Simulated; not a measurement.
{"formula": "FeTiTe", "space_group": "F-43m", "property": "infrared spectrum", "method": {"name": "r²SCAN, from the harmonic vibrations at Γ and the Born charges", "program": "dft", "known_error": "In our tests of r²SCAN on 200 measured infrared and Raman lines of 41 crystals, half of the frequencies were within 1.6% and nine in ten within 7%, soft ones worst, but no intensity was compared with a measurement."}, "notes": ["By symmetry, the optical modes are 2T2, seen in both Raman and infrared spectra.", "Only a few kinds of bond are examined in naming a mode's motion, so it may also stretch others.", "The lines are at their harmonic, transverse frequencies. Stability away from Γ wasn't calculated. Intensities are areas, averaged over directions and for a mole of the formula as it's written. A relative one has the largest as 100. Only the main shares of the kinetic energy are given.", "The values leave out spin–orbit coupling.", "The remaining notes are on the crystal's structure and ground state.", "The gap in r²SCAN is typically 20 to 30% too narrow, by our tests.", "r²SCAN puts the magnetic metals Cr, Fe and Co too low in energy beside many of their compounds, so this crystal's energy above the hull may be too high."], "values": {"infrared_active_lines": 2, "strongest_line_cm-1": 268, "its_intensity_km_per_mol": 3406, "total_intensity_km_per_mol": 3423, "highest_polar_longitudinal_frequency_cm-1": 363, "lines": [{"frequency_cm-1": 235, "symmetry": "T2", "relative_intensity": 0, "raman_active": true, "kinetic_energy": "Ti 51%, Te 40%"}, {"frequency_cm-1": 268, "symmetry": "T2", "relative_intensity": 100, "raman_active": true, "kinetic_energy": "Fe 67%, Ti 28%", "motion": "stretches Fe–Te"}]}, "structure": {"cell": {"a": 5.844}, "sites": [["Fe", "4a", 0, 0, 0], ["Ti", "4c", 0.25, 0.25, 0.25], ["Te", "4d", 0.75, 0.75, 0.75]], "relaxed_in": "r²SCAN", "starting_structure": "a calculated one from the Materials Project"}, "ground_state": {"method": "r²SCAN", "program": "dft", "energy_above_hull_meV_per_atom": 150, "magnetic_order": "none"}, "notes_on_the_results": {"notes": ["The Born charges, as means over directions and each element's atoms, are −6.78 for Fe, 3.58 for Ti and 3.20 for Te. A flat surface's strongest phonon polariton, at which the permittivity is −1, lies at 359 cm⁻¹."]}, "run_times": {"this_property": ["r²SCAN DFPT Γ-point phonons, permittivity and Born charges with their ground state (3 atoms, 7×7×7 k-mesh, further k-points of its own for the field's response): 13 s on 4 vCPUs (AMD EPYC)."]}}